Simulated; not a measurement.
{"formula": "Hf2NiAl3", "space_group": "R-3m", "property": "magnetic moments under pressure", "method": {"name": "r²SCAN, from cells of slightly less and more volume with the shape and atoms relaxed, at 0 K", "program": "dft", "known_error": "In our tests of r²SCAN on three strongly magnetic metals, the net moment's fall with pressure was within 12% of the measured one in two of them, but three times too small in YFe₂, and in 29 crystals whose d ln m/d ln V was 1 or more, another meta-GGA found no magnetic order in half, and typically differed by a factor of two in the rest."}, "notes": ["The values leave out spin–orbit coupling."], "caution": "The crystal's structure or ground state is in some doubt; see the notes after the results.", "values": {"log_moment_slope_with_log_volume": 1.28, "hydrostatic_bulk_modulus_GPa": 140}, "structure": {"cell": {"a": 5.21, "c": 12.341}, "sites": [["Hf", "6c", 0, 0, 0.3735], ["Ni", "3a", 0, 0, 0], ["Al", "9d", 0.5, 0, 0.5]], "relaxed_in": "r²SCAN", "starting_structure": "a calculated one from the Materials Project"}, "ground_state": {"method": "r²SCAN", "program": "dft", "energy_above_hull_meV_per_atom": 11, "magnetic_order": "antiferromagnetic"}, "notes_on_the_results": {"notes": ["With 2% less and more volume (steps of 0.02 in ln V), and the shape and atoms relaxed, in the same magnetic order, the pressure changes by +2.91 and −2.69 GPa, which is a bulk modulus of 140 GPa. Each 1% of volume changes a by 0.34% and c by 0.31%.", "The integral of the spin density's size, which is 0.28 μB per atom, changes by −2.57% when squeezed and by +2.56% when stretched, so d ln m/d ln V is 1.28.", "The remaining notes are on the crystal's structure and ground state.", "Only some starts reach its moments, and DFT often gives such a metal moments that the real one lacks, so this one's may not be real."]}, "run_times": {"this_property": ["r²SCAN relaxation in a fixed cell, 5 runs (12 atoms, 500 k-points, spin-polarised): from 14 s (1 step) to 19 s (3 steps) on 16 vCPUs (AMD EPYC), summing to 84 s."]}}